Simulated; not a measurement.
{"formula": "Rb2SeBr2Cl4", "space_group": "I4/mmm", "property": "Bader charges", "method": {"name": "r²SCAN+rVV10, with Bader's analysis of the density", "program": "our DFT code", "known_error": "In our tests on over 100 crystals, our DFT code's and VASP's mean charges of an element differed by 0.01 e in the median, and by about 0.3 e at most, in perchlorates, where our DFT code's match a calculation with all the electrons."}, "notes": ["A Bader charge is not an oxidation state: in a salt it's usually smaller, and in an alloy it also counts how the atoms share the space.", "Our own script averages the atoms' charges, and gives any maximum of the density on a bond between two like atoms of a non-metal or metalloid to those atoms.", "The remaining notes are on the crystal's structure and ground state.", "The gap of a halide in r²SCAN+rVV10 is typically 25 to 35% too narrow, by our tests."], "structure": {"cell": {"a": 7.175, "c": 10.055}, "sites": [["Rb", "4d", 0, 0.5, 0.25], ["Se", "2a", 0, 0, 0], ["Br", "4e", 0, 0, 0.2558], ["Cl", "8h", 0.2381, 0.2381, 0]], "relaxed_in": "r²SCAN+rVV10", "starting_structure": "a calculated one from the Alexandria database"}, "values": {"mean_charges_e": {"Rb": 0.88, "Se": 1.14, "Br": -0.41, "Cl": -0.52}, "mean_basin_volumes_Å3": {"Rb": 27.5, "Se": 14.0, "Br": 34.5, "Cl": 30.2}}, "ground_state": {"method": "r²SCAN+rVV10", "program": "our DFT code", "energy_above_hull_meV_per_atom": 4, "magnetic_order": "none"}, "run_times": {"this_property": ["Our DFT code, r²SCAN+rVV10 single point with Bader charges (9 atoms, 144 k-points): 20 s on 4 vCPUs (Intel Xeon)."]}}